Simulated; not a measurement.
{"formula": "VN", "space_group": "Fm-3m", "property": "altermagnetism and spin splitting", "method": {"name": "r²SCAN", "program": "dft", "known_error": "Its classing of a given order agreed with a second analysis for all 137 antiferromagnets in our tests, so it is as sure as the calculated order and structure."}, "notes": ["The remaining notes are on the crystal's structure and ground state.", "A real form can lie above another if it is made at high pressure or temperature. DFT can also misrank two forms, as r²SCAN puts rutile above anatase, and hcp Co above bcc.", "r²SCAN can give a metal moments that are too large, or that the real one lacks, and can choose the wrong order."], "caution": "The crystal's structure or ground state is in some doubt; see the notes after the results.", "values": {"is_altermagnet": false, "largest_spin_moment_within_a_sphere_μB": 1.05}, "structure": {"cell": {"a": 4.148}, "sites": [["V", "4a", 0, 0, 0], ["N", "4b", 0.5, 0.5, 0.5]], "relaxed_in": "r²SCAN", "starting_structure": "a measured one from the Crystallography Open Database"}, "ground_state": {"method": "r²SCAN", "program": "dft", "energy_above_hull_meV_per_atom": 132, "magnetic_order": "antiferromagnetic"}, "notes_on_the_results": {"notes": ["In the calculated order, spins are opposed in 2/3 of the V–V pairs at 2.93 Å and in none at 4.15 Å. The real crystal's pattern can be another.", "It isn't an altermagnet, since a translation takes one spin's atoms to the other's, which makes the two spins' bands the same at every k-point. None of the orders that were searched is one.", "The remaining notes are on the crystal's structure and ground state.", "The crystal lies 132 meV per atom above another structure of this formula, one from the Materials Project in space group P-6m2.", "In its magnetic order, a distortion strains the crystal by up to 2.0%, which is averaged out in the structure that is given."]}}